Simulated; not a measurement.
{"formula": "ScRuSbO6", "space_group": "P4_2nm", "property": "lattice thermal conductivity", "of": {"temperature_K": 300}, "method": {"name": "the phonons' Boltzmann equation with three-phonon, four-phonon and isotope scattering but none by spins, and wave-like tunnelling between branches, on forces from r²SCAN", "program": "The DFT code, phono3py 4.13 and FourPhonon 1.3, with our own scripts for the force constants", "known_error": "In our test of r²SCAN near 300 K on 44 crystals that are bonded in three dimensions, it lay typically 13% above single crystals' measured values and 50% above polycrystals', and one in ten was off by a factor of 2. None of those was a metal or a magnet, or held hydrogen."}, "notes": ["The conductivity is a mean over directions, for the perfect lattice as it is at 0 K, whether or not that survives to this temperature.", "The force constants were fitted to the forces in 40 randomly displaced supercells, with Born charges found by perturbation theory with PBEsol+U, on the crystal as relaxed in that, with a U of 3.5 eV on Ru.", "The forces are those of the antiferromagnetic state that was calculated, at 0 K. Heat that the spins carry is left out, and so is their scattering of phonons. That scattering would lower the lattice's part, above all where the spins are disordered. In our test at 300 K, MnF₂, MnO and MnTe, and NiO and Fe₂O₃ with a U, came out at 0.7 to 1.4 times their measured conductivities, but Cr₂O₃ at 3.4 times.", "The strongest bonds set the cubic forces' share, which says little of a loosely held atom.", "The carriers' medians are weighted by the heat that each mode carries, and that of the free path needn't be the product of the other two. These medians follow whichever modes still carry the heat, so more scattering can raise them.", "Branches are counted from the lowest at each wavevector.", "The phonons' mesh has 405 wavevectors, and a listed mode's share of the heat is that of all its equivalent wavevectors together. The modes nearest Γ also stand for the longer waves that the mesh misses, so their shares, and those of the lowest frequencies, depend on the mesh.", "Tunnelling between branches is in the conductivity, and is left out of the shares of the heat and of the medians.", "The crystal is taken as perfectly ordered, and any mixing of its elements on one kind of site, as in a solid solution, would usually lower the conductivity, and greatly if their masses differ widely.", "The heat capacity and the diffusivity too are the vibrations' alone.", "Wavevectors q are in the reciprocal axes of the conventional cell.", "The values leave out spin–orbit coupling.", "The remaining notes are on the crystal's structure and ground state.", "The magnetic orders were compared without spin–orbit coupling, which is strong on Ru, and can change which is lowest.", "r²SCAN can choose the wrong magnetic order, or give one to a crystal that really has none."], "caution": "The crystal's structure or ground state is in some doubt; see the notes after the results.", "structure": {"cell": {"a": 4.679, "c": 9.415}, "sites": [["Sc", "2a", 0, 0, 0], ["Ru", "2a", 0, 0, 0.3304], ["Sb", "2a", 0, 0, 0.664], ["O", "4c", 0.1866, 0.1866, 0.4956], ["O", "4c", 0.2004, 0.2004, 0.1661], ["O", "4c", 0.2017, 0.2017, 0.8235]], "relaxed_in": "r²SCAN", "starting_structure": "a calculated one from the Alexandria database"}, "values": {"conductivity_W_per_m_K": 23, "conductivity_by_axis_W_per_m_K": {"a": 21, "b": 21, "c": 27}, "isotopically_pure_conductivity_W_per_m_K": 23, "conductivity_in_100_nm_grains_W_per_m_K": 12, "conductivity_by_axis_within_one_100_nm_grain_W_per_m_K": {"a": 11, "b": 11, "c": 12}, "frequency_below_which_heat_is_carried_in_100_nm_grains_cm-1": {"50%": 115, "90%": 274}, "percent_of_heat_by_the_lowest_three_branches_in_100_nm_grains": 55, "lattice_thermal_diffusivity_mm2_per_s": 8.6, "isochoric_heat_capacity_MJ_per_m3_K": 2.66, "heat_carriers": {"median_free_path_nm": 91, "median_speed_km_per_s": 3.7, "median_lifetime_ps": 20, "percent_of_heat_capacity_that_carries_half_the_heat": 1.0}, "frequency_below_which_heat_is_carried_cm-1": {"50%": 84, "90%": 207}, "percent_of_heat_by_frequency_cm-1": {"0 to 50": 19, "50 to 100": 40, "100 to 150": 24, "150 to 200": 6, "200 to 250": 4, "250 to 300": 3, "over 300": 4}, "percent_of_heat_by_branch": {"1": 32, "2": 20, "3": 20, "4": 6, "5": 6, "6": 2, "7 to 54": 14}, "modes_that_carry_the_most_heat": [{"branch": 3, "at": "q = (1/9, 0, 1/5)", "equivalent_wavevectors": 8, "frequency_cm-1": 82, "speed_km_per_s": 7.6, "lifetime_ps": 33, "percent_of_heat": 5.3}, {"branch": 1, "at": "q = (1/9, 0, 0)", "equivalent_wavevectors": 4, "frequency_cm-1": 33, "speed_km_per_s": 4.1, "lifetime_ps": 160, "percent_of_heat": 4.6}, {"branch": 3, "at": "q = (0, 0, 1/5)", "equivalent_wavevectors": 2, "frequency_cm-1": 59, "speed_km_per_s": 8.3, "lifetime_ps": 85, "percent_of_heat": 4.2}, {"branch": 1, "at": "q = (1/9, 0, 1/5)", "equivalent_wavevectors": 8, "frequency_cm-1": 41, "speed_km_per_s": 3.7, "lifetime_ps": 81, "percent_of_heat": 3.1}, {"branch": 3, "at": "q = (1/9, 0, 0)", "equivalent_wavevectors": 4, "frequency_cm-1": 53, "speed_km_per_s": 6.6, "lifetime_ps": 42, "percent_of_heat": 3.1}, {"branch": 1, "at": "q = (1/9, 1/9, 1/5)", "equivalent_wavevectors": 8, "frequency_cm-1": 42, "speed_km_per_s": 3.4, "lifetime_ps": 80, "percent_of_heat": 2.3}, {"branch": 2, "at": "q = (0, 0, 1/5)", "equivalent_wavevectors": 2, "frequency_cm-1": 30, "speed_km_per_s": 4.2, "lifetime_ps": 180, "percent_of_heat": 2.3}, {"branch": 1, "at": "q = (0, 0, 1/5)", "equivalent_wavevectors": 2, "frequency_cm-1": 30, "speed_km_per_s": 4.2, "lifetime_ps": 180, "percent_of_heat": 2.3}], "heat_capacity_weighted_anharmonic_linewidth_percent_of_frequency": 0.89, "cubic_forces_at_classical_thermal_displacements_percent_of_harmonic": 14, "four_phonon_percent_of_heat_carrying_phonons_scattering": 3, "tunnelling_percent_of_conductivity": 2}, "ground_state": {"method": "r²SCAN", "program": "dft", "energy_above_hull_meV_per_atom": 39, "magnetic_order": "antiferromagnetic"}, "notes_on_the_results": {"notes": ["The conductivity would be 3% higher without four-phonon scattering, and unchanged in the relaxation-time approximation.", "Our own correction for the longest sound waves, which phono3py's mesh samples poorly, gives 14% of the conductivity.", "The grains' walls are taken to scatter every phonon. The conductivity in grains includes 0.42 W/(m K) of tunnelling, which was calculated again with the walls' scattering added to the modes' widths. The values by axis within one grain include tunnelling.", "By the fitted force constants, the lowest optical mode at Γ is 117 cm⁻¹, moving the atoms mostly perpendicular to c, with 63% of its kinetic energy on Sb, 16% on Sc and 12% on O; and the lowest mode of the waves that double the cell, at Z, is 70 cm⁻¹, moving the atoms mostly perpendicular to c, with 36% of its kinetic energy on Sb, 25% on Ru, 22% on O and 17% on Sc. A mode can be low because its atoms are heavy, so these shares needn't show which atom is held most loosely.", "A separate calculation of its harmonic spectrum, by frozen waves, found no imaginary mode at its own wavevectors.", "The remaining notes are on the crystal's structure and ground state.", "Without a U, the gap in r²SCAN of a compound with moments on an open d shell can be several times too narrow."]}, "run_times": {"this_property": ["Drawing of randomly displaced supercells: 4 s on 4 vCPUs (AMD EPYC).", "r²SCAN single point, 44 runs (spin-polarised): from 42 s (144 atoms, 4 k-points) to 4.5 min (180 atoms, 12 k-points) on 16 vCPUs, summing to 70 min.", "PBEsol+U single point, 2 runs (36 atoms, 32 k-points, spin-polarised): 31 to 34 s each on 4 vCPUs (AMD EPYC).", "PBEsol+U single point (36 atoms, 100 k-points, spin-polarised): 20 s on 16 vCPUs (AMD EPYC).", "PBEsol+U search for the lowest filling of the orbitals (36 atoms, 9 k-points, spin-polarised, light settings): 1.9 min on 4 vCPUs (AMD EPYC).", "PBEsol+U relaxation (36 atoms, 32 k-points, spin-polarised, 8 steps): 18 s on 16 vCPUs (AMD EPYC).", "PBEsol+U single point with band energies, 2 runs (36 atoms, 100 k-points, spin-polarised): 39 s (bands at 37 k-points) and 42 s (bands at 41 k-points) on 16 vCPUs (AMD EPYC).", "PBEsol+U DFPT permittivity and Born charges with their ground state (36 atoms, 32 k-points, further k-points of its own for the field's response, spin-polarised): 83 s on 16 vCPUs (AMD EPYC).", "phono3py and FourPhonon, phonon Boltzmann transport with three-phonon scattering and randomly sampled four-phonon processes, after a fit of force constants to given forces (18 atoms, 405 three-phonon q-points): 3.1 min on 16 vCPUs (AMD EPYC).", "Together these used 21 vCPU-hours."]}}